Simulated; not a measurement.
{"formula": "RbOsOBr4", "space_group": "C2/m", "property": "effective masses", "method": {"name": "r²SCAN+rVV10 without spin–orbit coupling or phonons, as the bare bands' conductivity masses, averaged over each edge's carriers at 300 K", "program": "The DFT code and BoltzTraP2 26.3.1", "known_error": "Our tests don't cover masses that fail their checks, or that are from a gap under 0.1 eV."}, "notes": ["Carrier masses, by BoltzTraP2 on the DFT code's bands in r²SCAN+rVV10 without spin–orbit coupling, whose gap is 0.09 eV. They are averaged over the carriers in all of a band edge's valleys at 300 K, with one relaxation time, and over magnetic domains. The figures in these notes are only a guide, and aren't given as values.", "Values are capped at 50 mₑ. A heavier mass is only rough, and the interpolation's noise can make it far too light.", "The remaining notes are on the crystal's structure and ground state.", "Without a U, the gap in r²SCAN+rVV10 of a compound with moments on an open d shell can be several times too narrow.", "r²SCAN+rVV10 can choose the wrong magnetic order, or give one to a crystal that really has none."], "caution": "Some of these results are doubtful; see the notes after them.", "values": {"electron_mass_mₑ": null, "hole_mass_mₑ": null}, "structure": {"cell": {"a": 12.967, "b": 3.764, "c": 7.9, "beta": 108.75}, "sites": [["Rb", "2a", 0, 0, 0], ["Os", "2d", 0, 0.5, 0.5], ["O", "2c", 0, 0, 0.5], ["Br", "4i", 0.3507, 0, 0.2031], ["Br", "4i", 0.3588, 0, 0.6507]], "relaxed_in": "r²SCAN+rVV10", "starting_structure": "a calculated one from the Open Quantum Materials Database"}, "ground_state": {"method": "r²SCAN+rVV10", "program": "dft", "energy_above_hull_meV_per_atom": 30, "magnetic_order": "antiferromagnetic"}, "notes_on_the_results": {"notes": ["Electrons: 1.95 mₑ at 6° from [10−1], 4.22 at 20° from the normal to the ab plane and 12.9 along b, with a harmonic mean of 3.63. Within the layers the mass runs from 2.89 mₑ along c to 12.9 along b, with a harmonic mean of 4.72. Their density-of-states mass, with all bands and valleys, is 3.53 mₑ. At the edge's own wavevector, the next band of its spin lies 0.86 eV higher. Among the states within 0.1 eV of the edge, that vertical distance falls to about 0.72 eV.", "Holes: 0.79 mₑ along b, 1.49 along a and 52 normal to the ab plane, with a harmonic mean of 1.53. Within the layers the mass runs from 0.79 mₑ along b to 11.2 along c, with a harmonic mean of 1.47. Their density-of-states mass, with all bands and valleys, is 2.57 mₑ. At the edge's own wavevector, the next band of its spin lies 0.35 eV lower. Among the states within 0.1 eV of the edge, that vertical distance falls to about 0.09 eV.", "The magnetic cell is twice as large as the crystal's primitive cell. That folds the bands, so the next band can be the same one, brought from another wavevector.", "With a gap under 0.1 eV the masses are unsure, since a slight error in the levels could close it, or change a light mass greatly.", "The remaining notes are on the crystal's structure and ground state.", "The ground state leaves out spin–orbit coupling, which is strong on Os, and can change or remove the moments, and with them the order and any gap.", "A further run with spin–orbit coupling ended with markedly other moments than the ground state's, which may or may not be the coupling's doing."]}, "run_times": {"this_property": ["r²SCAN+rVV10 single point with band energies, 5 runs (14 atoms, 120 k-points, spin-polarised): from 34 s (bands at 76 k-points) to 2.0 min (bands at 320 k-points) on 16 vCPUs (Intel Xeon), summing to 6.1 min.", "BoltzTraP2, band interpolation and Boltzmann transport (14 atoms, 6 bands, 598 irreducible k-points): 7 s on 4 vCPUs (AMD EPYC).", "Together these used 98 vCPU-minutes."]}}